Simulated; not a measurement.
{"formula": "Rb3ScF6", "space_group": "Fm-3m", "property": "phonon spectrum", "method": {"name": "harmonic phonons by finite displacements in r²SCAN", "program": "Our DFT code for the forces and phonopy 4.13 for the interpolation, with our own scripts for the force constants and sums", "known_error": "In our tests of r²SCAN, 11 of 136 crystals with a measured structure had an imaginary mode, and in 7 crystals whose lowest mode was at 20i to 73i cm⁻¹, VASP's lay within 9 cm⁻¹ of it."}, "notes": ["The force constants are from frozen waves at 8 distinct wavevectors, on a superlattice that is at least 26 Å across.", "The LO–TO splitting is from Born charges and ε∞ found by perturbation theory in our DFT code with r²SCAN.", "The optical frequencies at Γ are without the shift of the longitudinal modes.", "The zone's boundary is listed only where a wave doubles the cell.", "The dispersion's lines are in the reciprocal axes of the conventional cell, and run from Γ up to the wave that doubles the primitive cell. At ζ = 0 the longitudinal modes have their shift for that direction.", "A negative frequency is an imaginary one.", "The remaining notes are on the crystal's structure and ground state.", "The gap of a halide in r²SCAN is typically 25 to 35% too narrow, by our tests."], "caution": "Some of these results are doubtful; see the notes after them.", "structure": {"cell": {"a": 9.254}, "sites": [["Rb", "4a", 0, 0, 0], ["Rb", "8c", 0.25, 0.25, 0.25], ["Sc", "4b", 0.5, 0.5, 0.5], ["F", "24e", 0.2828, 0, 0]], "relaxed_in": "r²SCAN", "starting_structure": "a calculated one from the Open Quantum Materials Database"}, "values": {"has_imaginary_modes": true, "most_imaginary_frequency_cm-1": -90, "most_imaginary_at": "Γ", "highest_frequency_cm-1": 557, "optical_frequencies_at_gamma_cm-1": [-90, -90, -90, -7, -7, -7, 31, 31, 31, 82, 82, 82, 123, 123, 123, 208, 208, 208, 256, 256, 256, 419, 419, 480, 480, 480, 530], "highest_longitudinal_frequency_at_gamma_cm-1": 557, "frequencies_at_zone_boundary_cm-1": {"X": [-89, -68, -68, -40, -40, 24, 30, 30, 48, 48, 65, 73, 94, 101, 101, 123, 123, 132, 189, 189, 222, 260, 260, 279, 419, 457, 483, 483, 497, 526], "L": [-84, -80, -80, -10, -10, 29, 29, 35, 50, 63, 63, 76, 106, 106, 113, 120, 120, 125, 198, 198, 219, 251, 251, 267, 418, 418, 481, 481, 526, 555]}, "dispersion_cm-1": {"(ζ, 0, 0)": {"ζ = 0": [-90, -90, -90, -7, -7, 0, 0, 0, 31, 31, 31, 77, 82, 82, 82, 123, 123, 158, 208, 208, 208, 256, 256, 261, 419, 419, 480, 480, 530, 557], "ζ = 1/2": [-90, -81, -81, -30, -30, 19, 19, 28, 43, 43, 60, 88, 92, 92, 109, 123, 123, 127, 199, 199, 215, 258, 258, 265, 419, 427, 481, 481, 528, 540], "ζ = 1": [-89, -68, -68, -40, -40, 24, 30, 30, 48, 48, 65, 73, 94, 101, 101, 123, 123, 132, 189, 189, 222, 260, 260, 279, 419, 457, 483, 483, 497, 526]}, "(ζ, ζ, 0)": {"ζ = 0": [-90, -90, -90, -7, -7, 0, 0, 0, 31, 31, 31, 77, 82, 82, 82, 123, 123, 158, 208, 208, 208, 256, 256, 261, 419, 419, 480, 480, 530, 557], "ζ = 1/2": [-82, -81, -79, -19, -5, 21, 24, 32, 45, 52, 65, 89, 94, 101, 108, 120, 124, 126, 198, 205, 206, 251, 264, 265, 418, 424, 481, 485, 526, 542], "ζ = 1": [-89, -68, -68, -40, -40, 24, 30, 30, 48, 48, 65, 73, 94, 101, 101, 123, 123, 132, 189, 189, 222, 260, 260, 279, 419, 457, 483, 483, 497, 526]}, "(ζ, ζ, ζ)": {"ζ = 0": [-90, -90, -90, -7, -7, 0, 0, 0, 31, 31, 31, 77, 82, 82, 82, 123, 123, 158, 208, 208, 208, 256, 256, 261, 419, 419, 480, 480, 530, 557], "ζ = 1/4": [-87, -85, -85, 2, 2, 24, 24, 24, 47, 47, 51, 79, 83, 93, 93, 123, 123, 148, 203, 203, 214, 253, 253, 264, 418, 418, 480, 480, 528, 556], "ζ = 1/2": [-84, -80, -80, -10, -10, 29, 29, 35, 50, 63, 63, 76, 106, 106, 113, 120, 120, 125, 198, 198, 219, 251, 251, 267, 418, 418, 481, 481, 526, 555]}}, "density_of_states": {"bin_width_cm-1": 40, "percent_of_modes": [12, 11, 13, 10, 4, 6, 10, 0, 0, 0, 6, 0, 7, 6], "percent_imaginary": 15.1}, "mean_frequency_cm-1": null, "zero_point_energy_meV_per_atom": null, "vibrational_entropy_J_per_K_mol_atoms": null, "isochoric_heat_capacity_J_per_K_mol_atoms": null}, "ground_state": {"method": "r²SCAN", "program": "our DFT code", "energy_above_hull_meV_per_atom": 30, "magnetic_order": "none"}, "notes_on_the_results": {"notes": ["There are imaginary modes at 8 of the 8 wavevectors that were calculated. The lowest calculated mode is 90i cm⁻¹ at Γ. It has 100% of its kinetic energy on F. F moves furthest. So the crystal would distort at 0 K, unless zero-point motion prevents it. Heat can make such a structure stable, which harmonic phonons can't show.", "The sums over the modes don't count as values, since they need every mode to be real. With every imaginary mode, which is 15.1% of all, taken as a real one of the same size, the sums over the zone give a mean frequency of 184 cm⁻¹, a zero-point energy of 34.3 meV per atom, and at 298 K an entropy of 41.1 and a heat capacity of 22.5 J/(K·mol of atoms). The lowest gap in the spectrum runs from 113 to 119 cm⁻¹.", "The remaining notes are on the crystal's structure and ground state.", "The crystal lies 30 meV per atom above another structure of this formula, one built by analogy with a form of Na₃ScF₆, in space group P2_1/c."]}, "run_times": {"this_property": ["Our DFT code, r²SCAN single point, 13 runs: from 9 s (10 atoms, 4×4×4 k-mesh) to 34 s (20 atoms, 32 k-points) on 4 vCPUs (AMD EPYC), summing to 5.8 min.", "Our DFT code, r²SCAN single point, 27 runs (40 atoms, 16 k-points): 16 to 24 s each on 16 vCPUs (AMD EPYC), summing to 8.9 min.", "Our DFT code, r²SCAN DFPT permittivity and Born charges with their ground state (10 atoms, 4×4×4 k-mesh, further k-points of its own for the field's response): 22 s on 4 vCPUs (AMD EPYC).", "phonopy, phonon spectrum and thermal properties from given force constants (10 atoms): 3 s on 4 vCPUs (AMD EPYC).", "phonopy, phonon density of states from given force constants (10 atoms): 4 s on 4 vCPUs (AMD EPYC).", "phonopy, phonon dispersion from given force constants (10 atoms): 2 s on 4 vCPUs (AMD EPYC).", "Together these used 2.8 vCPU-hours."]}}